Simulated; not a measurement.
{"formula": "KNpTe2", "space_group": "R-3m", "property": "magnetic ordering temperature, exchange couplings and magnons", "method": {"name": "r²SCAN linear response, with a classical Monte Carlo", "program": "The DFT code and UppASD 6.0.2", "known_error": "Our tests had too few crystals with such spins to give its error."}, "notes": ["These values belong to the calculated collinear order, which may well not be the real one, and another order would have others.", "The spins are turned slightly, with all the electrons free to relax, and the energy is mapped on E = −Σ J e·e over pairs of unit vectors, so a positive J favours parallel spins.", "The response is on a k-mesh of 192 points, with 52 empty bands and a smearing of 0.05 eV.", "The Curie–Weiss temperature is much rougher than an ordering temperature, and can have the wrong sign where couplings compete.", "With the same couplings, quantum spins S would have mean-field and Curie–Weiss temperatures (S + 1)/S times as large as these classical ones.", "The remaining notes are on the crystal's structure and ground state.", "A partly filled 5f shell has several states in r²SCAN, and a calculation can end in one that is up to 0.1 eV per atom above the lowest, with another gap and another ranking of the magnetic orders.", "The ground state's moments on neptunium are the spins alone, without the orbital moments that spin–orbit coupling brings. The real moments on neptunium, and their order, may be quite different, or they may vanish.", "The ground state's two gaps alone don't show whether spin–orbit coupling has inverted the bands.", "With moments on an open 5f shell, the gap in r²SCAN+rVV10 was typically one to two thirds of HSE06's in our tests, both without spin–orbit coupling, which may narrow them.", "With spin–orbit coupling a gap in r²SCAN+rVV10 is usually too narrow, unless the bands are inverted, so it needn't be nearer the real one than the gap without.", "r²SCAN+rVV10 can choose the wrong magnetic order, or give one to a crystal that really has none."], "caution": "Some of these results are doubtful; see the notes after them.", "structure": {"cell": {"a": 4.583, "c": 24.282}, "sites": [["K", "3a", 0, 0, 0], ["Np", "3b", 0, 0, 0.5], ["Te", "6c", 0, 0, 0.239]], "relaxed_in": "r²SCAN+rVV10", "starting_structure": "a calculated one from the Alexandria database"}, "values": {"curie_temperature_K": null}, "ground_state": {"method": "r²SCAN+rVV10", "program": "dft", "energy_above_hull_meV_per_atom": 0, "magnetic_order": "ferromagnetic", "kind_of_order_is_decided_in_this_method": false}, "notes_on_the_results": {"notes": ["Because of the f moments of Np, none of the figures below is given as a value.", "In this calculation it is an insulator. Its spins are Np 4.00 μB, with what they induce around them. Spin–orbit coupling is left out, and the functional describes the f moments of Np badly, so what follows may be far from the truth.", "The chief couplings in meV, each with the first atom's number of such neighbours: Np–Np +2.70 (4 at 4.58 Å), +0.97 (2 at 4.58 Å), −0.08 (4 at 7.94 Å), +0.01 (2 at 7.94 Å), +0.06 (2 at 9.17 Å), +0.02 (4 at 9.17 Å).", "All of one atom's couplings add up to: Np +12.7 meV. The model fades them out between 7 and 14 Å, and each sum is of the faded ones, though the chief couplings are given whole. Pairs that the crystal's symmetry relates have different couplings in this order, which no Heisenberg model on a rigid lattice would give. One cause may be that the order strains the cell, so that the pairs' lengths differ from those listed by up to 0.02 Å. The couplings are therefore averaged for all but the magnons, and then add up to: Np +12.7 meV.", "In the model this order is stable against every small turn, so no spiral, canting or other order lies lower.", "In a classical Monte Carlo (UppASD) it orders at 25 K, against 49 K in mean field. In one direction its order has next to no stiffness, since its layers or chains are hardly coupled or since couplings cancel, and a lone layer or chain of such spins never quite orders. So the Monte Carlo's figure is only an estimate: the temperature at which the order spreads across the finite sample that was simulated, or across one of its layers. Whether and where the real crystal orders would depend on its anisotropy and on quantum fluctuations, which are left out. The Curie–Weiss temperature is +49 K for these classical spins.", "Magnons, by UppASD's linear spin-wave theory without anisotropy: their band is 11 meV wide, and the stiffness D of ħω = Dq² is 8.5 meV Å², the geometric mean of three principal values that run from 0.61 to 43. That is an exchange stiffness A of 0.09 pJ/m.", "In our tests this response put near neighbours' couplings up to about 4 meV too far in favour of the order that it started from. With couplings as weak as these, that can decide whether the order is stable, and raise its temperature and its magnons' energies and speeds.", "The remaining notes are on the crystal's structure and ground state.", "The magnetic order is undecided, since the lowest states are too close to rank with confidence.", "The gap depends on the order: in r²SCAN+rVV10 and on the same k-points, another state, with opposed spins and no net moment, has a gap that is 0.16 eV wider.", "A distortion to a lower symmetry strains the crystal by up to 0.4%, which is averaged out in the structure that is given.", "The magnetic order is in doubt, since the runs that ranked the orders may have filled the orbitals differently."]}, "run_times": {"this_property": ["r²SCAN single point (4 atoms, 96 k-points, spin-polarised, light settings): 40 s on 4 vCPUs (Intel Xeon).", "r²SCAN single point with exchange couplings (4 atoms, 192 k-points, spin-polarised): 3.9 min on 16 vCPUs (Intel Xeon).", "UppASD, classical Heisenberg Monte Carlo temperature scan with the model's ground state and spin waves (1 spin and 39 couplings per cell, supercells of some thousands of spins): 31 s on 16 vCPUs (AMD EPYC).", "Together these used 74 vCPU-minutes."]}}